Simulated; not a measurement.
{"material": "amorphous Ge₄₉Se₂₉Te₁₇S₅", "family": "selector and phase-change alloys", "design": {"base": "Ge", "second": "S", "second_percent": 5, "third": "Te", "third_percent": 17, "fourth": "Se", "fourth_percent": 29}, "nominal_atomic_percent": {"Ge": 49.0, "S": 5.0, "Se": 29.0, "Te": 17.0}, "method": "One cell of this glass, which learned potentials quenched from the melt and DFT then relaxed. One cell's values scatter about the glass's. The melts were cooled under a load, which was chosen to bring six trial glasses near their measured densities. So fast a quench leaves more disorder than a real glass has, and the composition may really crystallise or unmix. VASP then calculated the cells in r²SCAN+rVV10 at one k-point, without spin. A cell counts as relaxed if no force is over 0.15 eV/Å. A learned potential proposes how the ions follow a strain or a field, and directions in which it slides are pinned. That can leave one cell's modulus a fifth too high. The moduli are Voigt's averages, an upper bound. Neighbours are counted within 0.4 Å of the sum of their covalent radii but not across four-membered rings, and their means are over the atoms. The mean bond length averages each kind of bond's median. The formation energy is from the elements' crystals and molecules, whose runs had their own cutoff and k-meshes, with no correction. The electrons' responses are plain r²SCAN's. The spectrum is of independent electrons on a finer mesh, with the empty bands raised by HSE06's shift. Tauc's line is fitted where α is 100,000 to 400,000 per cm. The index is at 1550 nm, from that spectrum alone. The index leaves out the defects' absorption, below the Tauc gap or under 0.25 eV in r²SCAN. A nearly gapless cell's index can be a fifth from the others'.", "check_against_measurements": {"summary": "Against measurements on chalcogenide films and glasses, this method's mean error, and its root-mean-square error in a change, were: density 3% low and 4% (32 cases, and 1 with no value); Young's modulus 14% low and 20% (32 cases); index 7% high and 11% (18 cases); dielectric constant κ 4% high and 24% (8 cases, and 2 with no value); Tauc gap 22% low and 29% (27 cases). Over amorphous materials of all sorts, they were 1% high and 2% for 50 bond lengths, and 1% high and 13% for 53 coordination numbers. Between like materials the Tauc gap did no better than predicting no change. There were too few cases to judge dielectric constant κ. No formation energy or thermal conductivity was compared.", "properties": {"density": {"bar": "met", "least_change_taken_as_resolved": "10%"}, "Young's modulus": {"bar": "missed, with an error in a change of 20%, against a bar of 13% and 44% for predicting no change", "least_change_taken_as_resolved": "22%"}, "refractive index": {"bar": "missed, with an error in a change of 11%, against a bar of 3.5% and 22% for predicting no change", "least_change_taken_as_resolved": "13%"}, "mean bond length": {"bar": "missed, with an error in a change of 2.7% among films, against a bar of 2% and 22% for predicting no change", "least_change_taken_as_resolved": "4%"}, "mean coordination number": {"bar": "missed, with an error in a change of 13% (15% among films), against a bar of 10% and 69% for predicting no change", "least_change_taken_as_resolved": "17%"}}, "failed": {"Tauc gap, between like materials": "an error in a change of 29%, against a bar of 9% and 24% for predicting no change"}}, "atoms_in_the_cell": {"Ge": 49, "S": 5, "Se": 29, "Te": 17}, "density_g_per_cm3": 4.931, "youngs_modulus_gpa": 22.494, "mean_coordination": 2.94, "mean_bond_length_angstrom": 2.55, "formation_energy_ev_per_atom": -0.059, "bulk_modulus_gpa": 22.412, "shear_modulus_gpa": 8.439, "failures": [], "structure_from_the_learned_potential": {"cubic_cell_side_angstrom": 13.967, "positions_angstrom": {"Ge": [[3.14, 12.442, 7.277], [10.663, 10.998, 0.824], [7.248, 6.465, 5.389], [6.69, 1.776, 9.096], [8.175, 3.754, 8.741], [5.12, 7.562, 13.921], [12.881, 0.573, 11.026], [12.055, 8.064, 13.356], [12.648, 12.501, 12.418], [6.566, 13.551, 5.138], [12.771, 8.946, 8.522], [10.771, 4.175, 11.409], [8.594, 7.512, 13.967], [0.335, 5.804, 13.167], [9.455, 11.55, 8.436], [1.823, 2.86, 5.62], [5.627, 1.236, 6.866], [5.767, 8.619, 10.206], [5.464, 3.198, 2.87], [5.966, 3.813, 12.795], [12.488, 5.471, 10.05], [9.537, 7.393, 8.608], [3.682, 7.151, 6.813], [7.402, 4.227, 6.423], [3.871, 11.273, 3.904], [0.954, 7.866, 0.626], [1.73, 2.583, 11.063], [2.324, 0.785, 4.231], [1.633, 3.412, 1.348], [0.013, 5.25, 3.954], [13.086, 2.045, 2.939], [1.874, 8.602, 3.942], [8.867, 3.063, 4.836], [5.256, 10.899, 13.33], [10.209, 13.641, 3.462], [8.979, 5.597, 10.257], [6.37, 0.498, 0.003], [10.454, 0.642, 10.159], [2.307, 6.264, 9.867], [2.079, 12.798, 10.98], [8.288, 9.965, 4.26], [6.982, 11.893, 9.033], [9.04, 3.598, 1.391], [1.214, 10.431, 11.329], [4.874, 0.333, 11.845], [1.361, 10.253, 13.826], [1.405, 8.676, 9.396], [8.577, 6.764, 3.242], [11.516, 10.644, 5.078]], "S": [[13.401, 7.198, 11.37], [11.178, 12.928, 8.705], [13.3, 4.04, 1.891], [5.379, 3.357, 6.091], [12.955, 10.686, 11.087]], "Se": [[4.981, 6.961, 4.843], [7.71, 1.971, 2.993], [7.705, 13.948, 10.3], [4.93, 2.524, 10.606], [2.596, 0.353, 12.773], [4.066, 9.045, 12.106], [13.29, 10.245, 6.544], [4.312, 12.62, 10.17], [9.461, 11.532, 5.966], [13.648, 11.829, 0.525], [11.15, 1.223, 1.821], [1.092, 0.959, 2.042], [2.356, 4.298, 3.603], [4.184, 5.577, 8.516], [6.612, 9.321, 0.847], [3.226, 11.221, 0.93], [1.489, 7.012, 5.892], [10.49, 8.896, 3.822], [10.393, 12.772, 13.033], [13.748, 7.78, 2.768], [7.304, 10.404, 10.941], [4.702, 2.324, 0.554], [0.778, 0.219, 9.501], [3.354, 0.94, 7.417], [9.946, 9.274, 12.873], [13.326, 2.438, 5.249], [5.278, 11.675, 6.145], [10.412, 9.499, 9.46], [12.255, 12.391, 3.666]], "Te": [[7.108, 6.586, 11.756], [9.992, 0.954, 5.807], [1.555, 12.347, 4.958], [3.579, 9.472, 8.056], [8.414, 12.066, 2.298], [4.646, 13.916, 3.221], [7.63, 8.327, 7.156], [2.839, 5.245, 12.233], [3.166, 7.188, 1.846], [11.829, 6.511, 7.592], [13.445, 2.577, 12.598], [0.643, 4.398, 8.922], [10.826, 5.635, 13.708], [10.578, 2.771, 8.357], [6.789, 5.338, 1.688], [8.227, 2.286, 12.948], [10.424, 4.913, 3.934]]}}, "structure_relaxed_by_dft": {"cubic_cell_side_angstrom": 14.017, "positions_angstrom": {"Ge": [[3.036, 12.414, 7.271], [10.709, 11.089, 0.839], [7.289, 6.449, 5.454], [6.756, 1.822, 9.132], [8.188, 3.822, 8.761], [5.111, 7.57, 13.943], [12.863, 0.525, 11.123], [12.061, 8.04, 13.472], [12.536, 12.473, 12.4], [6.539, 13.537, 5.21], [12.816, 9.035, 8.623], [10.793, 4.196, 11.446], [8.631, 7.618, 0.148], [0.249, 5.75, 13.242], [9.449, 11.532, 8.366], [1.903, 2.831, 5.587], [5.614, 1.216, 6.914], [5.807, 8.666, 10.303], [5.469, 3.242, 2.858], [6.023, 3.894, 12.847], [12.525, 5.53, 10.117], [9.575, 7.462, 8.603], [3.775, 7.116, 6.916], [7.402, 4.197, 6.442], [3.963, 11.314, 3.77], [0.959, 7.833, 0.65], [1.732, 2.547, 11.033], [2.374, 0.762, 4.156], [1.57, 3.53, 1.352], [0.025, 5.315, 4.066], [13.132, 2.067, 3.008], [1.921, 8.657, 4.033], [8.88, 3.049, 4.85], [5.316, 10.996, 13.401], [10.241, 13.655, 3.474], [9.031, 5.657, 10.281], [6.378, 0.563, 0.102], [10.54, 0.648, 9.91], [2.325, 6.242, 9.931], [2.068, 12.834, 11.04], [8.356, 9.897, 4.16], [7.027, 12.029, 8.999], [9.073, 3.601, 1.415], [1.246, 10.445, 11.373], [4.87, 0.345, 11.972], [1.286, 10.282, 13.886], [1.462, 8.68, 9.416], [8.586, 6.803, 3.305], [11.603, 10.658, 5.064]], "S": [[13.389, 7.247, 11.487], [11.206, 12.949, 8.567], [13.308, 4.104, 2.018], [5.359, 3.338, 6.086], [13.044, 10.808, 10.949]], "Se": [[5.012, 6.909, 4.915], [7.727, 1.966, 2.995], [7.982, 0.04, 10.233], [5.007, 2.527, 10.686], [2.579, 0.383, 12.824], [4.097, 9.142, 12.169], [13.357, 10.299, 6.575], [4.322, 12.606, 10.339], [9.503, 11.49, 5.905], [13.697, 12.011, 0.427], [11.204, 1.24, 1.866], [1.097, 1.061, 1.997], [2.361, 4.387, 3.611], [4.196, 5.469, 8.586], [6.611, 9.327, 0.873], [3.183, 11.331, 0.862], [1.572, 7.085, 6.0], [10.613, 8.9, 3.773], [10.306, 12.811, 13.058], [13.859, 7.736, 2.865], [7.259, 10.587, 10.934], [4.681, 2.39, 0.539], [0.682, 0.252, 9.554], [3.347, 0.839, 7.517], [10.015, 9.335, 12.961], [13.434, 2.321, 5.32], [5.216, 11.681, 6.171], [10.377, 9.551, 9.529], [12.314, 12.432, 3.645]], "Te": [[7.24, 6.626, 11.899], [10.044, 0.954, 5.805], [1.601, 12.338, 4.768], [3.74, 9.427, 8.208], [8.424, 12.082, 2.259], [4.718, 14.007, 3.169], [7.602, 8.352, 7.21], [2.779, 5.176, 12.282], [3.218, 7.274, 1.877], [11.903, 6.556, 7.652], [13.451, 2.565, 12.586], [0.606, 4.396, 8.974], [10.869, 5.598, 13.743], [10.617, 2.873, 8.29], [6.829, 5.389, 1.697], [8.254, 2.295, 13.053], [10.434, 4.947, 3.981]]}}, "run_times": ["melt and quench on a learned NEP in LAMMPS, and an anneal on PET-MAD-S 1.6, 6 runs (100 atoms): 1,076 to 2,203 s each on 4 vCPUs (AMD EPYC).", "r²SCAN+rVV10 relaxation in VASP, 6 runs (100 atoms): 280 to 1,771 s each on 16 vCPUs (AMD EPYC, Intel Xeon).", "r²SCAN response to a field in VASP, with no result, 2 runs: 105 to 7,357 s each on 16 vCPUs (AMD EPYC).", "r²SCAN+rVV10 elastic constants in VASP, 6 runs (100 atoms): 533 to 978 s each on 16 vCPUs (AMD EPYC, Intel Xeon).", "HSE06 levels in VASP, 4 runs (100 atoms): 182 to 233 s each on 16 vCPUs (AMD EPYC, Intel Xeon).", "r²SCAN optical spectrum in VASP, 4 runs (100 atoms): 315 to 833 s each on 16 vCPUs (AMD EPYC, Intel Xeon).", "r²SCAN response to a field in VASP, 2 runs (100 atoms): 2,011 to 2,682 s each on 16 vCPUs (AMD EPYC).", "r²SCAN+rVV10 force constants in VASP, 2 runs (100 atoms): 582 to 857 s each on 16 vCPUs (AMD EPYC, Intel Xeon)."]}